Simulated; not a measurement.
{"formula": "U2S3I2", "space_group": "C2/m", "property": "band gap", "method": {"name": "HSE06, without phonons or spin–orbit coupling", "program": "dft", "known_error": "We have no test on such magnets, and in our tests on four magnetic dioxides of actinides HSE06 missed the measured gap by 0.3 eV on average."}, "notes": ["The least direct gap is taken within one spin.", "HSE06's band edges were sought on its k-mesh, at points where the ground state's bands lie at or near their edges, and where its own levels pointed to a narrower gap. So a place that symmetry doesn't fix is usually taken from those bands, and is only rough.", "Spin–orbit coupling, which is left out, splits a partly filled f shell, and may change this gap markedly.", "Coordinates of k are in the reciprocal axes of the conventional cell.", "The remaining notes are on the crystal's structure and ground state.", "A partly filled 5f shell has several states in r²SCAN, and a calculation can end in one that is up to 0.1 eV per atom above the lowest, with another gap and another ranking of the magnetic orders.", "The ground state's moments on uranium are the spins alone, without the orbital moments that spin–orbit coupling brings. The real moments on uranium, and their order, may be quite different, or they may vanish.", "r²SCAN puts the filled 5f levels of uranium too high and the empty ones too low, so the real gap may be much wider than r²SCAN's.", "r²SCAN+rVV10 can choose the wrong magnetic order, or give one to a crystal that really has none."], "caution": "The crystal's structure or ground state is in some doubt; see the notes after the results.", "structure": {"cell": {"a": 12.021, "b": 3.941, "c": 8.917, "beta": 118.21}, "sites": [["U", "4i", 0.3492, 0, 0.7493], ["S", "2a", 0, 0, 0], ["S", "4i", 0.1277, 0, 0.4329], ["I", "4i", 0.3418, 0, 0.211]], "relaxed_in": "r²SCAN+rVV10", "starting_structure": "a calculated one from the Alexandria database"}, "values": {"band_gap_eV": 1.02, "gap_type": "indirect", "valence_top_at": "Γ", "conduction_bottom_at": "near k = (0.89, 0, −0.73)", "least_direct_gap_eV": 1.47, "least_direct_gap_at": "Γ", "band_gap_with_spin_orbit_eV": null}, "ground_state": {"method": "r²SCAN+rVV10", "program": "dft", "energy_above_hull_meV_per_atom": 69, "band_gap_eV": 0.28, "band_gap_with_spin_orbit_eV": 0.2, "magnetic_order": "ferromagnetic"}, "notes_on_the_results": {"notes": ["Both edges belong to the majority spin.", "HSE06 with spin–orbit coupling isn't set up here for magnets. The change that the coupling makes in r²SCAN+rVV10 would leave a gap of 0.95 eV, but what it does to this partly filled shell there needn't hold in HSE06.", "The remaining notes are on the crystal's structure and ground state.", "The crystal's relaxation began in space group P-1 with 7 atoms in the primitive cell, and ended within 0.03 Å of the higher symmetry of space group C2/m.", "The crystal's strongest bonds, judged by their lengths, formed layers before its relaxation, and now form a three-dimensional network."]}, "run_times": {"this_property": ["HSE06 single point with band energies, 2 runs (7 atoms, 64 k-points, bands at 6 k-points, spin-polarised): 8.5 to 15 min each on 16 vCPUs (Intel Xeon).", "PBEsol+U single point, 2 runs (7 atoms, 16 k-points, spin-polarised): 11 to 50 s each on 4 vCPUs (Intel Xeon).", "PBEsol+U search for the lowest filling of the orbitals (7 atoms, 16 k-points, spin-polarised, light settings): 51 s on 4 vCPUs (Intel Xeon).", "Together these used 6.4 vCPU-hours."]}}